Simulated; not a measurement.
{"formula": "BaPdIO6", "space_group": "C2", "property": "effective masses", "method": {"name": "r²SCAN without spin–orbit coupling or phonons, as the bare bands' conductivity masses, averaged over each edge's carriers at 300 K", "program": "The DFT code and BoltzTraP2 26.3.1"}, "notes": ["A carrier's mass is the harmonic mean over directions.", "The distance to the next band is the least at one k-point, among the states within 0.1 eV of the edge.", "The masses are averaged over magnetic domains.", "Spin–orbit coupling on its heavy atoms can change the masses markedly.", "The moments are held in their order, which a real crystal may have lost at 300 K. Another order, even of nearly the same energy, can halve or double a heavy mass.", "Values are capped at 50 mₑ. A heavier mass is only rough, and the interpolation's noise can make it far too light.", "The remaining notes are on the crystal's structure and ground state.", "r²SCAN can choose the wrong magnetic order, or give one to a crystal that really has none."], "caution": "Some of these results are doubtful; see the notes after them.", "structure": {"cell": {"a": 5.409, "b": 9.101, "c": 5.732, "beta": 91.08}, "sites": [["Ba", "2a", 0, 0, 0], ["Pd", "2b", 0, 0.6725, 0.5], ["I", "2b", 0, 0.3394, 0.5], ["O", "4c", 0.1222, 0.4999, 0.6874], ["O", "4c", 0.1534, 0.2084, 0.7046], ["O", "4c", 0.2042, 0.8294, 0.677]], "relaxed_in": "r²SCAN", "starting_structure": "a calculated one from the Alexandria database"}, "values": {"electron_mass_mₑ": 3.4, "electron_masses_by_direction_mₑ": {"at 3° from the normal to the bc plane": 1.9, "along b": 3.3, "at 3° from c": 20}, "electron_density_of_states_mass_mₑ": 5.3, "effective_density_of_conduction_states_at_300_K_per_cm3": 3e+20, "distance_to_the_next_conduction_band_of_its_spin_eV": 0.2, "hole_mass_mₑ": 18, "hole_masses_by_direction_mₑ": {"along b": 12, "at 20° from a": 15, "at 20° from the normal to the ab plane": "over 50"}, "hole_density_of_states_mass_mₑ": 14, "effective_density_of_valence_states_at_300_K_per_cm3": 1.3e+21, "distance_to_the_next_valence_band_of_its_spin_eV": 0.9}, "ground_state": {"method": "r²SCAN", "program": "dft", "energy_above_hull_meV_per_atom": 20, "magnetic_order": "antiferromagnetic"}, "notes_on_the_results": {"notes": ["Holes: 11.6 mₑ along b, 15.1 at 20° from a and 90 at 20° from the normal to the ab plane, with a harmonic mean of 18.4. Their density-of-states mass, with all bands and valleys, is 13.9 mₑ. At the edge's own wavevector, the next band of its spin lies 1.10 eV lower. Among the states within 0.1 eV of the edge, that vertical distance falls to about 0.90 eV.", "The gap of these bands, 0.98 eV, is well under HSE06's, 2.36, so their edges may be other states than the real ones, or have other shapes.", "The magnetic cell is twice as large as the crystal's primitive cell. That folds the bands, so the next band can be the same one, brought from another wavevector.", "The remaining notes are on the crystal's structure and ground state.", "Without a U, the gap in r²SCAN of a compound with moments on an open d shell can be several times too narrow."], "on_the_method": {"known_error": "We have no test on magnets or on bands as narrow as its electrons' and holes', whose masses depend strongly on the functional, and whose real carriers often hop as small polarons."}}, "run_times": {"this_property": ["r²SCAN single point with band energies, 5 runs (18 atoms, 128 k-points, spin-polarised): from 57 s (bands at 2 k-points) to 3.0 min (bands at 320 k-points) on 16 vCPUs, summing to 10 min.", "BoltzTraP2, band interpolation and Boltzmann transport (18 atoms, 6 bands, 376 irreducible k-points): 3 s on 4 vCPUs (AMD EPYC).", "Together these used 2.7 vCPU-hours."]}}